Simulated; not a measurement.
{"formula": "PdGa2Sn", "space_group": "P2_1/m", "property": "relaxed structure and formation energy", "method": {"name": "r²SCAN", "program": "dft", "known_error": "On alloys and other crystals with few anions or none in our tests, it missed measured formation enthalpies by 0.05 eV per atom and volumes by 1.5% on average. Its competing phases and elements may have used any of our builds. Put on one zero, their energies agreed within 0.13 meV per atom in nine of ten, but about one magnetic run in fifty ended in another state."}, "notes": ["DFT took every step of the relaxation. No distortion of lower symmetry was looked for, except any that an order of spins or orbitals brings, so the crystal may be unstable against one.", "The values with spin–orbit coupling rest on a further run, with no atom moved. All the others leave it out.", "The hull is built from a list of measured and predicted phases of these elements, in the same method. Most of those were relaxed by a learned potential and then loosely by DFT, which in a few left the potential's cell as it was.", "In our tests the cohesive energies of 22 transition metals missed by 0.4 eV per atom on average, and a compound carries its elements' errors in proportion.", "The states at the Fermi level are averaged over about 0.1 eV.", "The formation energy is relative to fcc Pd (ferromagnetic in r²SCAN, unlike the real metal; the moments lower that metal by about 10 meV per Pd atom), α-Ga and grey Sn.", "Our list of phases has no other structure of this formula, so none was compared.", "r²SCAN puts grey tin, the reference for Sn, about 0.1 eV per atom too far below white tin, the metal (against the real difference in Mehl et al., arXiv:2010.07168). So a metal's formation energy can be about 0.1 eV too high for each Sn atom, as our fit to measured intermetallics also finds, with a wide scatter. That changes its energy above the hull only where elemental Sn is a competing phase."], "caution": "Some of these results are doubtful; see the notes after them.", "values": {"formation_energy_eV_per_atom": -0.201, "energy_above_hull_meV_per_atom": 143, "cohesive_energy_eV_per_atom": 3.46, "band_gap_eV": 0.0, "states_at_fermi_level_per_eV_per_atom": 0.35, "unenhanced_sommerfeld_coefficient_mJ_per_K2_per_mol_of_atoms": 0.83, "density_g_per_cm3": 8.12, "volume_Å3_per_atom": 18.64, "magnetic_order": "none", "formation_energy_with_spin_orbit_eV_per_atom": -0.197, "band_gap_with_spin_orbit_eV": 0.0, "states_at_fermi_level_with_spin_orbit_per_eV_per_atom": 0.35, "dimensions_of_bonding": 3, "is_polar": false, "nearest_neighbours_Å": {"Pd–Ga": 2.61, "Pd–Sn": 2.73}, "neighbours": {"Pd": "6 Ga (2 at 2.61, 2 at 2.64 and 2 at 2.88 Å) and 3 Sn (1 at 2.73, 1 at 2.76 and 1 at 2.84 Å)", "Ga": "3 Pd (1 at 2.61, 1 at 2.64 and 1 at 2.88 Å), 3 Ga (1 at 2.72, 1 at 2.79 and 1 at 3.03 Å) and 4 Sn (1 at 2.84 and 3 at 3.19 to 3.33 Å)", "Sn": "3 Pd (1 at 2.73, 1 at 2.76 and 1 at 2.84 Å) and 8 Ga (2 at 2.84 and 6 at 3.19 to 3.33 Å)"}, "shortest_distances_of_other_pairs_Å": {"Pd–Pd": 3.95, "Sn–Sn": 3.95}, "lowest_mixture_of_other_formulas": [{"formula": "Pd3Ga7", "space_group": "Im-3m", "share_of_atoms": 0.5, "formation_energy_eV_per_atom": -0.418, "structure_is_from": "the Materials Project"}, {"formula": "Pd2Ga3", "space_group": "P-3m1", "share_of_atoms": 0.25, "formation_energy_eV_per_atom": -0.538, "structure_is_by_analogy": true}, {"formula": "Sn", "share_of_atoms": 0.25}], "energy_above_that_mixture_meV_per_atom": 143, "lower_form_from_a_second_start": {"space_group": "P2_1/m", "cell": {"a": 4.099, "b": 8.288, "c": 4.866, "beta": 114.58}, "sites": [["Pd", "2e", 0.2001, 0.25, 0.3992], ["Ga", "4f", 0.3571, 0.5331, 0.7159], ["Sn", "2e", 0.9011, 0.25, 0.8055]]}}, "structure": {"cell": {"a": 3.949, "b": 8.165, "c": 4.766, "beta": 103.99}, "sites": [["Pd", "2e", 0.2578, 0.25, 0.4771], ["Ga", "4f", 0.3405, 0.5396, 0.714], ["Sn", "2e", 0.9002, 0.25, 0.9018]], "relaxed_in": "r²SCAN", "before_relaxation": {"source": "a calculated one from the Alexandria database", "space_group": "P2_1/m", "cell": {"a": 3.909, "b": 8.096, "c": 5.158, "beta": 110.53}, "sites": [["Pd", "2e", 0.2282, 0.25, 0.4383], ["Ga", "4f", 0.3553, 0.54, 0.7222], ["Sn", "2e", 0.9288, 0.25, 0.8693]]}}, "notes_on_the_results": {"notes": ["Started from a learned potential's guess instead, DFT relaxes the crystal into another form, with space group Cmcm and 18.79 Å³ per atom, which is 7 meV per atom lower, and which the energy above the hull doesn't count.", "That form is given in the lower symmetry that it has within 0.03 Å.", "Neighbours in that form: Pd has 3 Sn (1 at 2.63 and 2 at 2.73 Å) and 6 Ga (2 at 2.73 and 4 at 2.77 Å). Ga has 3 Ga (1 at 2.57, 1 at 2.85 and 1 at 2.86 Å), 3 Pd (1 at 2.73 and 2 at 2.77 Å) and 3 Sn (1 at 2.92 and 2 at 3.14 Å). Sn has 3 Pd (1 at 2.63 and 2 at 2.73 Å) and 6 Ga (2 at 2.92 and 4 at 3.14 Å).", "The other values and the later notes are of the crystal, and not of that form.", "No lower state came from starting with parallel or opposed spins."]}, "run_times": {"relaxation_and_ground_state": ["The learned potential PET-MAD, first guess at the structure, which DFT may not use (8 atoms): 20 s on 4 vCPUs (AMD EPYC).", "r²SCAN single point, 11 runs (8 atoms): from 13 s (240 k-points, light settings) to 44 s (216 k-points, spin-polarised, light settings) on 4 vCPUs (Intel Xeon), summing to 3.7 min.", "r²SCAN single point, 5 runs: from 6 s (8 atoms, 576 k-points) to 18 s (16 atoms, 120 k-points, spin-polarised, light settings) on 16 vCPUs, summing to 64 s.", "r²SCAN relaxation, 4 runs (8 atoms): from 17 s (264 k-points, 10 steps) to 32 s (576 k-points, 8 steps) on 16 vCPUs (Intel Xeon), summing to 1.7 min.", "r²SCAN relaxation (8 atoms, 96 k-points, 7 steps): 27 s on 4 vCPUs (Intel Xeon).", "r²SCAN single point with band energies (8 atoms, 320 k-points, bands at 448 k-points): 17 s on 16 vCPUs (Intel Xeon).", "r²SCAN single point with density of states (8 atoms, 126 k-points, 1,008-point k-mesh for the density of states): 5 s on 16 vCPUs (AMD EPYC).", "r²SCAN+SOC single point with density of states (8 atoms, 126 k-points, 1,008-point k-mesh for the density of states): 37 s on 16 vCPUs (Intel Xeon).", "Together these used 78 vCPU-minutes."]}}